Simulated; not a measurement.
{"formula": "ZrBrCl2", "space_group": "Amm2", "property": "Bader charges", "method": {"name": "r²SCAN+rVV10, with Bader's analysis of the density", "program": "our DFT code", "known_error": "In our tests on over 100 crystals, our DFT code's and VASP's mean charges of an element differed by 0.01 e in the median, and by about 0.3 e at most, in perchlorates, where our DFT code's match a calculation with all the electrons."}, "notes": ["A Bader charge is not an oxidation state: in a salt it's usually smaller, and in an alloy it also counts how the atoms share the space.", "Our own script averages the atoms' charges, and gives any maximum of the density on a bond between two like atoms of a non-metal or metalloid to those atoms."], "caution": "The crystal's structure or ground state is in some doubt; see the notes after the results.", "values": {"mean_charges_e": {"Zr": 1.94, "Br": -0.59, "Cl": -0.68}, "mean_basin_volumes_Å3": {"Zr": 13.3, "Br": 35.5, "Cl": 31.4}}, "structure": {"cell": {"a": 6.107, "b": 11.449, "c": 6.439}, "sites": [["Zr", "4c", 0.242, 0, 0], ["Br", "4d", 0, 0.1685, 0.1715], ["Cl", "2a", 0, 0, 0.6805], ["Cl", "2b", 0.5, 0, 0.3137], ["Cl", "4e", 0.5, 0.1521, 0.8381]], "relaxed_in": "r²SCAN+rVV10", "starting_structure": "a calculated one from the Open Quantum Materials Database"}, "ground_state": {"method": "r²SCAN+rVV10", "program": "our DFT code", "energy_above_hull_meV_per_atom": 12, "magnetic_order": "none"}, "notes_on_the_results": {"notes": ["The remaining notes are on the crystal's structure and ground state.", "In r²SCAN+rVV10, a gap as narrow as this crystal's is often half the real one, or less."]}, "run_times": {"this_property": ["Our DFT code, r²SCAN+rVV10 single point with Bader charges (8 atoms, 180 k-points): 35 s on 4 vCPUs (Intel Xeon)."]}}